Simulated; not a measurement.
{"formula": "La4CoCu3", "space_group": "P4/mmm", "property": "altermagnetism and spin splitting", "method": {"name": "r²SCAN", "program": "dft", "known_error": "Its classing of a given order agreed with a second analysis for all 137 antiferromagnets in our tests, so it is as sure as the calculated order and structure."}, "notes": ["The remaining notes are on the crystal's structure and ground state.", "r²SCAN puts the magnetic metals Cr, Fe and Co too low in energy beside many of their compounds, so one that has been made can seem unstable, most of all where that element is among its competing phases.", "r²SCAN can give a metal moments that are too large, or that the real one lacks, and can choose the wrong order."], "values": {"is_altermagnet": false, "largest_spin_moment_within_a_sphere_μB": 1.56}, "structure": {"cell": {"a": 3.615, "c": 14.633}, "sites": [["La", "2g", 0, 0, 0.12], ["La", "2g", 0, 0, 0.3742], ["Co", "1c", 0.5, 0.5, 0], ["Cu", "1d", 0.5, 0.5, 0.5], ["Cu", "2h", 0.5, 0.5, 0.2486]], "relaxed_in": "r²SCAN", "starting_structure": "a guess, made by putting other elements into a known structure and scaling its cell"}, "ground_state": {"method": "r²SCAN", "program": "dft", "energy_above_hull_meV_per_atom": 72, "magnetic_order": "antiferromagnetic"}, "notes_on_the_results": {"notes": ["In the calculated order, spins are parallel out to 14.46 Å, and opposed in all of the Co–Co pairs at 14.63 Å and in none at 14.91 Å. The real crystal's pattern can be another.", "It isn't an altermagnet, since a translation takes one spin's atoms to the other's, which makes the two spins' bands the same at every k-point. None of the orders that were searched is one.", "The remaining notes are on the crystal's structure and ground state.", "Another structure of this formula, one from Alexandria in space group Pmm2, lies 16 meV per atom below the crystal."]}}